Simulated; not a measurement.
{"step": "Me-amd* → CH3NC(CH3)NCH2* + H*", "abbreviations": {"Me-amd": "N,N'-dimethylacetamidinate, C4H9N2"}, "face": "RhAl(110)", "about": "Part of a network of reactions for the thermal atomic layer deposition of RhAl on itself. The slab was cut from the crystal at rev-vdW-DF2's lattice (a = 2.990 Å), and is 6.4 Å thick, with its lowest 50% of atoms held and Al and Rh outermost. In rev-vdW-DF2 it had the lowest surface energy of 8 endings of 5 low-index faces that aren't polar, each in its smallest cell, at chemical potentials midway between those of the film's equilibria with its two neighbouring solids. In rev-vdW-DF2's tests of this slab with Cl, CO and an adatom, a finer k-mesh than the energies' moved an energy of adsorption by up to 0.04 eV (2.3%), a wider cell (where the site was the same) by 0.009 eV (0.5%), and more held layers by 0.06 eV (3.7%), where the percentages are of those energies' mean size.", "method": "Plane-wave PAW DFT in our DFT code. rev-vdW-DF2 made the structures and vibrations, from starts that learned potentials proposed, and r²SCAN+rVV10, optB88-vdW and RPBE are single points on those structures. optB88-vdW is close kin to rev-vdW-DF2, so their agreement shows little, and RPBE has no dispersion, so it binds large fragments too weakly. A star marks what is adsorbed. Each fragment is alone in its cell on a clean face, where a film that grows is crowded and rough. Energies are electronic, with no zero-point energy unless they say so. The slab is Al32Rh32, with its lowest 32 atoms held, in a cell of 1.01 nm² by 25 Å, with a dipole correction. Its k-mesh is 2×2 shifted for structures and 3×3 for energies, which are extrapolated from a Gaussian smearing of 0.2 eV. Each energy had a search for lower electronic states. rev-vdW-DF2's also tested for a magnet, and the other methods have spin only where it found one. Wavenumbers are with the slab held still, so by the reduced mass the stretch of a bond to one of its atoms is too low, by up to about half where that atom is much the lighter. Reactants and products are each at their lowest found, and apart, from runs that aren't among those timed here. Atoms count as bonded within 1.22 times the sum of their covalent radii plus 0.1 Å, and hollows of different stacking aren't told apart.", "search": "The learned potential PET-MAD began 18 scans and 40 guesses with the bonds half made, and refined the lowest, which it also tried at 24 other places. Another learned potential climbed from 32 copies of the lowest tops. DFT tried 1 of the lowest paths, and a lower one may exist. Moves between sites and conformers are taken to be faster than the step. One calculator jumped between all these structures, which is the likely cause of any warning on its trajectory's energy.", "known_errors": ["Against 15 barriers of small molecules on Ru, Rh, Ir and NiAl, derived from measurements (three are those of functionals that match molecular beams, one of them RPBE), the mean absolute error was 0.41 eV (46% of the mean size) in rev-vdW-DF2, 0.50 (55%) in r²SCAN+rVV10, 0.35 (39%) in optB88-vdW and 0.16 (18%) in RPBE. On average rev-vdW-DF2 put the 7 from the gas 0.56 eV (77%) too low, the 5 splittings on the surface 0.29 eV (31%) too low and the 3 recombinations 0.28 eV (22%) too high. In rev-vdW-DF2, 29 differences between them of over 0.2 eV (0.87 on average) were 58% off, and 86% had the right sign. So rev-vdW-DF2 missed our pass mark (0.2 eV and 25%, with differences under 50% off and 85% right in sign). RPBE met it. Trends between faces are barely tested. No measured case had a halogen, a precursor or a large ligand, or was on Mo or a silicide.", "A random 162 steps were searched again on PET-MAD alone, about three times as hard and from another seed. In rev-vdW-DF2 its top was over 0.1 eV lower (about 14% of a typical barrier) in 24, and that much higher in 11. Only 10 of the lower ones were converged saddles that lead to the products, and those were at most 0.5 eV lower.", "As a test of the program alone, VASP made r²SCAN+rVV10 single points on the same structures for 1099 steps of smaller fragments without spin. Its barriers differed from our DFT code's by a mean 0.004 eV (0.6% of their mean size), and by at most 0.03."], "outcome": "The top is a saddle that was converged on DFT's forces, with a negative curvature along its mode. DFT relaxations from its two sides gave the structures before and after it. Those could stop at 0.05 eV/Å, so either may be a shelf and no true minimum.", "top_above_the_reactants_eV": {"rev-vdW-DF2": 0.69, "r²SCAN+rVV10": 0.66, "optB88-vdW": 0.79, "RPBE": 0.91, "range": "0.25 eV, 33% of their mean size (0.13 eV without RPBE)"}, "reaction_energy_eV": {"rev-vdW-DF2": -0.12, "r²SCAN+rVV10": -0.16, "optB88-vdW": -0.02, "RPBE": 0.13, "range": "0.29 eV, 270% of their mean size (0.14 eV without RPBE)", "signs": "differ, but only by RPBE's"}, "rates": {"about": "By transition-state theory, at kT/h over the highest in free energy of the top and the two sides, with no tunnelling, diffusion or count of equivalent paths. Where two fragments meet, a constant is per site, and is to be multiplied by both coverages. The adsorbate's atoms vibrate harmonically on a rigid slab, with imaginary modes and those under 50 cm⁻¹ raised to that, which understates the entropy of what is loosely bound.", "°C": [200, 300, 400], "forward": {"rev-vdW-DF2_zero_point_change_to_the_top_eV": -0.14, "rev-vdW-DF2_prefactor_over_the_top_at_300_°C_per_s": "2.2e+12", "log10_rate_constant_per_s": {"rev-vdW-DF2": [6.5, 7.6, 8.3], "r²SCAN+rVV10": [6.8, 7.8, 8.5], "optB88-vdW": [5.4, 6.6, 7.5], "RPBE": [4.2, 5.6, 6.7], "range": [2.6, 2.2, 1.8], "range_without_RPBE": [1.4, 1.2, 1.0]}}, "backward": {"rev-vdW-DF2_zero_point_change_to_the_top_eV": 0.02, "rev-vdW-DF2_prefactor_over_the_top_at_300_°C_per_s": "9.4e+12", "log10_rate_constant_per_s": {"rev-vdW-DF2": [4.1, 5.7, 6.8], "r²SCAN+rVV10": [4.0, 5.6, 6.7], "optB88-vdW": [4.0, 5.6, 6.7], "RPBE": [4.4, 6.0, 7.0], "range": [0.4, 0.4, 0.3], "range_without_RPBE": [0.1, 0.1, 0.1]}}}, "in_rev-vdW-DF2": {"apart": {"Me-amd*": "N to 1 Al; N to 1 Rh", "CH3NC(CH3)NCH2*": "C to 1 Rh; N to 1 Al and 1 Rh; N to 1 Al", "H*": "H to 1 Al and 2 Rh"}, "along_the_path": {"before": {"eV_against_the_top_on_the_structures_mesh": -0.72, "parting_C1–H4_Å": 1.11, "bonded": "N to 1 Al and 1 Rh; N to 1 Al"}, "top": {"eV_against_the_top_on_the_structures_mesh": 0.0, "parting_C1–H4_Å": 1.54, "bonded": "C to 1 Rh; H to 1 Rh; N to 1 Al and 1 Rh; N to 1 Al"}, "after": {"eV_against_the_top_on_the_structures_mesh": -0.73, "parting_C1–H4_Å": 2.7, "bonded": "C to 1 Rh; H to 1 Al and 2 Rh; N to 1 Al and 1 Rh; N to 1 Al"}}, "at_the_top": {"bonds_to_the_slab_Å": {"C1–Rh(s)": [2.27], "H4–Rh(s)": [1.61], "N5–Al(s)": [2.04], "N5–Rh(s)": [2.26], "N11–Al(s)": [2.0]}, "own_bonds_Å": {"C1–N5": 1.47, "N5–C6": 1.38, "C6–C7": 1.5, "C6–N11": 1.31, "N11–C12": 1.46}, "bader_charge_e": -0.91, "bader_charges_e": {"C1": 0.19, "N5": -1.26, "C6": 0.99, "C7": 0.02, "N11": -1.34, "C12": 0.32}, "work_function_eV": {"clean": 5.05, "with_it": 3.59}, "d_band_centre_of_the_bonded_atoms_when_clean_eV": -1.61, "largest_move_of_a_slab_atom_Å": 0.16, "wavenumbers_cm-1": "851i 41 94 109 141 152 179 227 235 272 325 328 372 493 539 552 652 806 833 942 1000 1006 1083 1123 1126 1157 1221 1294 1352 1381 1410 1418 1422 1437 1453 1551 1959 2901 2911 2944 2973 2974 2987 2993 3076", "structure_Å": "C1 0.00 0.00 2.01; H2 1.00 0.15 2.44; H3 -0.75 0.29 2.77; H4 -0.44 1.35 1.42; N5 -0.24 -1.39 1.58; C6 -0.35 -2.38 2.53; C7 -0.10 -2.03 3.96; H8 0.91 -1.59 4.07; H9 -0.82 -1.27 4.30; H10 -0.18 -2.90 4.62; N11 -0.61 -3.59 2.11; C12 -0.63 -4.72 3.04; H13 -0.69 -5.65 2.45; H14 0.29 -4.78 3.64; H15 -1.51 -4.68 3.70; Rh(s) 0.03 0.93 -0.06; Al(s) 1.02 -1.62 -0.01; Rh(s) -1.68 -1.41 -0.16; Al(s) -0.79 -3.98 0.16"}}, "run_times": ["a search for a fragment's poses with the learned potential PET-MAD (79 atoms): 724 s on 16 vCPUs (Intel Xeon).", "a search for a step's saddles with the learned potential PET-MAD (79 atoms): 1,455 s on 16 vCPUs (Intel Xeon).", "rev-vdW-DF2 search for a saddle and its ends in our DFT code, with the learned potential PET-MAD choosing the steps (79 atoms): 291 s on 16 vCPUs (AMD EPYC).", "rev-vdW-DF2 relaxation of a slab in our DFT code (64 atoms): 21 s on 16 vCPUs (AMD EPYC).", "rev-vdW-DF2 single point on a slab in our DFT code, with a search for lower electronic states, 3 runs (64 to 79 atoms): 12 to 413 s each on 16 vCPUs (AMD EPYC, Intel Xeon).", "r²SCAN+rVV10 single point on a slab in our DFT code, with a search for lower electronic states, 2 runs (64 to 79 atoms): 72 to 101 s each on 16 vCPUs (AMD EPYC).", "optB88-vdW single point on a slab in our DFT code, with a search for lower electronic states, 2 runs (64 to 79 atoms): 21 to 69 s each on 16 vCPUs (AMD EPYC).", "RPBE single point on a slab in our DFT code, with a search for lower electronic states, 2 runs (64 to 79 atoms): 18 to 89 s each on 16 vCPUs (AMD EPYC, Intel Xeon).", "searches for saddles and their ends with a learned potential, and not DFT (79 atoms): 7 s on one shared H100.", "rev-vdW-DF2 force constants of an adsorbate by finite differences in our DFT code, 3 runs (79 atoms): 288 to 1,432 s each on 16 vCPUs (AMD EPYC, Intel Xeon)."]}